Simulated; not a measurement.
{"formula": "Y3RuPt2In2Sn", "space_group": "Amm2", "property": "Bader charges", "method": {"name": "r²SCAN, with Bader's analysis of the density", "program": "our DFT code", "known_error": "In our tests on over 100 crystals, our DFT code's and VASP's mean charges of an element differed by 0.01 e in the median, and by about 0.3 e at most, in perchlorates, where our DFT code's match a calculation with all the electrons."}, "notes": ["A Bader charge is not an oxidation state: in a salt it's usually smaller, and in an alloy it also counts how the atoms share the space.", "Our own script averages the atoms' charges, and gives any maximum of the density on a bond between two like atoms of a non-metal or metalloid to those atoms.", "Electrons between the atoms, as in an electride, count as an atom's unless the density has a maximum there.", "The values leave out spin–orbit coupling.", "The remaining notes are on the crystal's structure and ground state.", "The magnetic orders were compared without spin–orbit coupling, which is strong on Ru, and can change which is lowest.", "r²SCAN can give a metal moments that are too large, or that the real one lacks, and can choose the wrong order."], "caution": "The crystal's structure or ground state is in some doubt; see the notes after the results.", "values": {"mean_charges_e": {"Y": 1.72, "Ru": -1.16, "Pt": -1.85, "In": -0.07, "Sn": -0.17}, "mean_basin_volumes_Å3": {"Y": 15.2, "Ru": 22.6, "Pt": 28.6, "In": 22.1, "Sn": 23.3}}, "structure": {"cell": {"a": 3.724, "b": 13.394, "c": 7.729}, "sites": [["Y", "2a", 0, 0, 0], ["Y", "4d", 0, 0.2006, 0.3965], ["Ru", "2a", 0, 0, 0.5891], ["Pt", "4e", 0.5, 0.1666, 0.0981], ["In", "4e", 0.5, 0.1309, 0.7294], ["Sn", "2b", 0.5, 0, 0.3351]], "relaxed_in": "r²SCAN", "starting_structure": "a calculated one from the Open Quantum Materials Database"}, "ground_state": {"method": "r²SCAN", "program": "our DFT code", "energy_above_hull_meV_per_atom": 10, "magnetic_order": "antiferromagnetic", "kind_of_order_is_decided_in_this_method": false}, "notes_on_the_results": {"notes": ["The remaining notes are on the crystal's structure and ground state.", "The magnetic order is undecided, since the lowest states are too close to rank with confidence."]}, "run_times": {"this_property": ["Our DFT code, r²SCAN single point with Bader charges (18 atoms, 264 k-points, spin-polarised): 3.4 min on 16 vCPUs (AMD EPYC)."]}}